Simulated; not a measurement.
{"formula": "LaMgCo2Ge2", "space_group": "P4mm", "property": "orbital make-up of the electronic states", "method": {"name": "r²SCAN, with Löwdin's projections of the states", "program": "our DFT code", "known_error": "In our tests on 61 crystals, our DFT code and VASP agreed within 0.05 eV on a centre and 1 point on a share nine times in ten, but another choice of orbitals often changes a share by 10 to 60% of itself, and typically moves a centre by 0.1 eV, or by 0.3 for an early metal's d and 0.7 for a metal's p."}, "notes": ["Our DFT code projects the states on free atoms' orbitals, made orthogonal by Löwdin's method, and our own script averages over energy, so counts and shares are approximate.", "A shell's centre is the mean energy of the middle 80% of its filled states, over all its element's atoms, and its marks are the means around their 10% and 90% points. Its count includes its share of the bonds, so a formally empty shell has one too.", "Energies are from the Fermi level, and states are counted down to −12 eV, or −17 for La 5d, Ge 4s and Ge 4p. A shell may have gaps between its marks, so its centre is a mean and needn't be a level. Weight in a distant band can pull a mark far out, and the centre too.", "Densities of states are of both spins, and are converged to about 5%, except beside narrow peaks and in dips. Those at the Fermi level are averaged over about 0.1 eV, so beside a steep edge they take in its tail.", "The rest of the states lies in shells that aren't named, such as most elements' outer s, or in no orbital, as between the atoms. Most metals' empty p shells aren't projected on, so their neighbours' counts and shares take in part of that weight.", "The d shell of La is wide enough to take in part of the neighbours' states, so its weight in the filled states and at the Fermi level can be too high.", "The f shell of La is empty in the free atom, so its count is mixed in from other states, and its weight in the filled states and at the Fermi level depends much on the projection.", "The remaining notes are on the crystal's structure and ground state.", "r²SCAN puts the magnetic metals Cr, Fe and Co too low in energy beside many of their compounds, so one that has been made can seem unstable, most of all where that element is among its competing phases.", "r²SCAN can give a metal moments that are too large, or that the real one lacks, and can choose the wrong order."], "structure": {"cell": {"a": 4.171, "c": 6.401}, "sites": [["La", "1a", 0, 0, 0], ["Mg", "1b", 0.5, 0.5, 0.3741], ["Co", "2c", 0.5, 0, 0.651], ["Ge", "1a", 0, 0, 0.4817], ["Ge", "1b", 0.5, 0.5, 0.8409]], "relaxed_in": "r²SCAN", "starting_structure": "a calculated one from the Open Quantum Materials Database"}, "values": {"filled_shells": {"La 5d": {"electrons_per_atom": 2.4, "centre_eV": -2.35, "lower_mark_eV": -7.3, "upper_mark_eV": -0.3}, "La 4f": {"electrons_per_atom": 0.2, "centre_eV": -1.61, "lower_mark_eV": -4.7, "upper_mark_eV": -0.3}, "Co 3d": {"electrons_per_atom": 8.0, "centre_eV": -1.88, "lower_mark_eV": -3.6, "upper_mark_eV": -0.7}, "Ge 4s": {"electrons_per_atom": 1.4, "centre_eV": -9.08, "lower_mark_eV": -10.3, "upper_mark_eV": -5.9}, "Ge 4p": {"electrons_per_atom": 3.3, "centre_eV": -3.21, "lower_mark_eV": -5.3, "upper_mark_eV": -1.0}}, "states_at_the_fermi_level_per_eV_per_atom": 0.52, "mean_states_per_eV_per_atom_in_ranges_from_the_fermi_level": {"−1.5 to 0 eV": 1.01, "−0.3 to 0 eV": 0.61, "0 to 0.3 eV": 0.49, "0 to 1.5 eV": 0.53}, "shares_at_the_fermi_level_percent": {"Co 3d": 42, "La 5d": 23, "Ge 4p": 23, "La 4f": 2, "Ge 4s": 1, "the rest": 8}, "states_at_the_fermi_level_per_eV_per_atom_of_its_element": {"La 5d": 0.72, "La 4f": 0.062, "Co 3d": 0.66, "Ge 4s": 0.023, "Ge 4p": 0.36}}, "ground_state": {"method": "r²SCAN", "program": "our DFT code", "energy_above_hull_meV_per_atom": 100, "magnetic_order": "ferromagnetic"}, "notes_on_the_results": {"notes": ["Within 1.5 eV of the Fermi level the density of states, per eV and atom and averaged over about 0.1 eV, is highest (1.78) at −0.85 eV. It stays above half of that from −1.28 to −0.63 eV. Within 1.5 eV of the Fermi level it is lowest (0.35) at +0.75 eV."]}, "run_times": {"this_property": ["Our DFT code, r²SCAN single point with density of states (6 atoms, 486 k-points, 2,560-point k-mesh for the density of states, spin-polarised): 42 s on 16 vCPUs (AMD EPYC)."]}}